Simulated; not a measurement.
{"material": "amorphous SiO₂/largely crystalline HfO₂ with an oxide layer of 50% Ge and 50% La", "family": "dipole layers between amorphous silica and largely crystalline hafnia", "design": {"dopant": "Ge", "codopant": "La", "share": 50}, "added_cations_1e14_per_cm2": {"Ge": 3.63, "La": 3.63}, "method": "Learned potentials made this structure. NEP89 quenched the two films, and PET-MAD relaxed them, and then, with every mass set to 25 u, melted the middle of the stack at 5000 K, held it at 3200 K for 4.5 ps, cooled it to 1400 K in 9 ps and then to 100 K, and relaxed it. r²SCAN at 500 eV (PAW, Γ point, dipole correction) then relaxed it for up to 12 steps, towards 0.12 eV/Å. Atoms tagged 0 stayed where the potentials put them, and those tagged 2 moved as one body. The undoped stacks' and crystalline oxides' values were calculated beforehand in the DFT code, with the same PAW files. A threshold shift is the vacuum step of a blank, which is the same stack with a layer of HfO₂, less this stack's.", "check_against_measurements": "This method missed its check: for six elements, differences between mean shifts were 0.32 V off, where 0.25 was allowed and predicting no change gives 0.44. That supports a large change's direction, and not its size. The other quantities are unchecked. No measured shift was compared for Ge.", "limits": "There is no silicon channel, gate metal or fixed charge, and the layer was put at the interface by hand. The potentials have no explicit long-range electrostatics. PET-MAD's energies favour large dipoles more than r²SCAN's do, so it probably exaggerates differences between layers. The slab's free faces can set its gap. The melt's height is fixed by an assumed volume for each oxide, which the added thickness mostly repeats.", "note": "This is one small glass. Its step scatters from glass to glass by 0.6 to 1.2 V, depending on the layer, so only the mean of many is a prediction. A state's shares are as the DFT code divides it among the atoms, and another division would give other shares.", "zero_of_the_shifts": "The blank only adds HfO₂ to HfO₂, which should shift nothing, yet its vacuum step lies 0.26 ± 0.05 V from that of the stack with no layer, for an unknown cause. So the zero of these shifts is unsure by about that much, and those from the blank were mostly more negative than the measured ones.", "threshold_shift_of_all_cells_V": {"mean": -0.325, "standard_error": 0.071, "cells": 128, "mean_from_the_stack_with_no_layer": -0.06}, "r2SCAN": {"vacuum_step_hafnia_less_silica_eV": -2.178, "slab_gap_eV": 3.129, "highest_filled_state_shares": {"O": 0.95, "Si": 0.04, "Hf": 0.0, "Ge": 0.0, "La": 0.01}, "lowest_empty_state_shares": {"O": 0.41, "Si": 0.0, "Hf": 0.58, "Ge": 0.0, "La": 0.01}, "threshold_shift_V": 0.551, "largest_force_left_eV_per_angstrom": 0.096, "dopants": {"Ge": {"effective_coordination_number": 3.97, "oxygen_bond_angstrom": 1.757, "share_of_its_oxygens_on_Si": 0.07, "share_of_its_oxygens_on_Hf": 0.87}, "La": {"effective_coordination_number": 6.08, "oxygen_bond_angstrom": 2.503, "share_of_its_oxygens_on_Si": 0.38, "share_of_its_oxygens_on_Hf": 0.75}}, "Si_O_Si_bridges": 44, "oxygens_on_one_Si": 8, "O_O_bonds": 0}, "structure_from_the_learned_potentials": {"cell_angstrom": [10.5, 10.5, 30.0], "elements": "O O O Si O Si Si Si O O O O O O Si O Si Si O O O O O O Si O Si O O Si Si Si O Si O O O Si Si O O O O O O O O Si O O O Si O Si O O O O O O Si O Si O Si O Si O Si O Si O O O O O O O Hf O O O O O O Hf Hf Hf O Hf O Hf O O Hf O O O O O O O O O O Hf O O Hf O O O O Hf O Hf Hf O O O O Hf O Hf O O Hf O O O Hf Hf O O Hf Hf Hf Hf O Hf Hf O O Hf Ge La La O O Ge O O O O O Ge O O O Ge O O La O La O", "tags": "1010001111111110011110001100010101011111001110111010111000000010011100001121121121221222111112221212112112221122111122222121122111112122222122211111111111111111111111", "positions_angstrom": [[4.823, 7.678, 11.854], [4.009, 0.845, 6.076], [0.235, 10.132, 11.742], [4.506, 9.771, 6.191], [3.148, 3.468, 6.544], [2.521, 4.906, 7.14], [3.387, 4.987, 10.099], [9.13, 2.92, 9.618], [5.156, 10.26, 12.616], [1.644, 7.705, 12.758], [1.175, 1.757, 12.863], [9.393, 7.187, 12.422], [3.065, 3.417, 10.319], [4.764, 5.071, 16.341], [7.831, 3.846, 14.141], [4.399, 2.02, 8.436], [7.486, 9.611, 6.383], [4.151, 2.271, 10.009], [6.777, 3.124, 13.064], [3.625, 0.906, 10.66], [7.443, 8.985, 12.242], [7.993, 0.663, 6.241], [10.472, 0.589, 6.626], [8.596, 8.468, 5.968], [6.423, 10.064, 11.625], [7.171, 6.647, 11.084], [9.773, 7.464, 6.524], [3.448, 8.718, 5.48], [9.188, 4.302, 8.654], [3.775, 0.53, 12.216], [3.411, 1.947, 7.139], [9.769, 5.967, 13.398], [0.634, 7.739, 5.635], [10.45, 1.266, 11.964], [2.069, 1.305, 7.797], [2.716, 9.78, 12.26], [3.284, 5.78, 13.515], [8.231, 7.789, 11.483], [2.043, 6.087, 12.548], [7.925, 3.316, 10.61], [2.666, 6.396, 6.432], [0.243, 10.16, 9.021], [8.966, 8.465, 10.216], [4.876, 5.382, 10.569], [0.71, 5.316, 13.055], [9.349, 5.873, 6.451], [5.9, 9.797, 10.124], [1.39, 8.991, 11.737], [1.133, 8.211, 10.335], [8.902, 1.745, 8.52], [5.435, 2.738, 10.856], [9.834, 4.478, 7.165], [2.29, 5.782, 10.979], [6.874, 2.534, 11.525], [10.249, 2.228, 10.629], [1.863, 9.152, 7.32], [10.144, 7.732, 8.101], [6.03, 9.548, 5.61], [9.42, 3.087, 6.36], [0.948, 4.583, 7.314], [9.185, 1.55, 6.919], [3.348, 5.159, 8.497], [5.571, 6.854, 10.716], [7.209, 9.273, 7.945], [2.166, 7.961, 6.206], [6.207, 5.519, 18.5], [10.349, 8.638, 9.417], [8.738, 4.77, 13.19], [1.078, 0.036, 7.682], [4.611, 9.432, 7.789], [5.838, 8.989, 8.743], [5.655, 7.423, 9.132], [2.484, 3.006, 15.395], [0.359, 2.518, 18.595], [1.637, 4.276, 24.468], [4.386, 9.584, 19.57], [8.118, 0.457, 20.004], [4.076, 0.767, 24.517], [8.961, 0.717, 14.793], [3.67, 3.344, 18.099], [1.672, 2.53, 22.511], [10.3, 8.257, 17.254], [1.636, 0.776, 24.464], [6.888, 7.771, 24.468], [5.698, 1.023, 20.849], [5.513, 4.27, 22.994], [0.265, 4.273, 22.992], [8.181, 6.019, 24.092], [9.166, 1.3, 12.928], [7.4, 2.312, 20.433], [3.02, 10.144, 14.9], [2.168, 5.89, 20.426], [5.633, 4.137, 20.911], [4.078, 4.269, 24.518], [5.513, 0.768, 22.995], [9.326, 0.772, 24.52], [3.37, 6.198, 18.789], [1.674, 9.521, 22.51], [6.58, 8.935, 18.421], [9.329, 4.271, 24.518], [6.994, 0.28, 14.794], [8.483, 6.708, 19.891], [9.644, 2.524, 22.702], [6.37, 2.709, 18.79], [1.67, 7.803, 15.588], [8.18, 9.519, 24.093], [9.65, 9.524, 22.704], [4.396, 2.519, 22.705], [6.436, 9.627, 20.28], [3.047, 1.349, 20.11], [6.923, 6.022, 22.509], [9.648, 6.022, 22.699], [0.752, 6.379, 19.096], [6.732, 4.233, 17.111], [5.899, 7.735, 20.902], [1.377, 2.521, 20.311], [8.178, 2.521, 24.095], [4.398, 9.518, 22.702], [6.924, 9.516, 22.511], [6.888, 4.273, 24.465], [1.638, 7.77, 24.462], [2.031, 1.27, 14.595], [1.674, 6.018, 22.506], [9.559, 5.207, 19.339], [1.885, 5.413, 16.854], [4.398, 6.019, 22.702], [0.262, 0.775, 22.995], [5.965, 2.583, 16.1], [1.639, 9.379, 18.689], [8.234, 4.129, 20.422], [2.46, 9.77, 20.416], [4.456, 2.785, 19.805], [9.33, 7.769, 24.514], [2.944, 3.974, 20.517], [0.265, 7.77, 22.99], [5.516, 7.768, 22.995], [2.929, 6.018, 24.09], [2.928, 2.521, 24.093], [4.078, 7.768, 24.518], [6.718, 5.929, 20.326], [2.929, 9.518, 24.092], [6.922, 2.52, 22.512], [6.885, 0.77, 24.465], [1.857, 7.557, 17.61], [6.506, 0.943, 16.334], [4.451, 3.822, 14.343], [9.941, 0.085, 18.318], [2.459, 7.818, 20.81], [0.439, 4.395, 20.813], [4.904, 9.194, 17.887], [3.833, 8.164, 17.017], [7.179, 0.97, 11.485], [0.628, 0.659, 20.798], [8.778, 4.529, 17.597], [8.761, 2.88, 15.049], [3.47, 4.969, 17.487], [8.191, 0.815, 16.981], [9.774, 6.484, 14.947], [5.084, 0.229, 17.062], [10.421, 8.045, 15.508], [3.699, 1.759, 13.251], [0.307, 1.212, 15.798], [0.309, 3.568, 16.376], [6.936, 4.773, 15.106], [3.82, 8.264, 14.121], [9.754, 9.375, 14.66]]}, "structure_after_r2SCAN": {"cell_angstrom": [10.5, 10.5, 30.0], "elements": "O O O Si O Si Si Si O O O O O O Si O Si Si O O O O O O Si O Si O O Si Si Si O Si O O O Si Si O O O O O O O O Si O O O Si O Si O O O O O O Si O Si O Si O Si O Si O Si O O O O O O O Hf O O O O O O Hf Hf Hf O Hf O Hf O O Hf O O O O O O O O O O Hf O O Hf O O O O Hf O Hf Hf O O O O Hf O Hf O O Hf O O O Hf Hf O O Hf Hf Hf Hf O Hf Hf O O Hf Ge La La O O Ge O O O O O Ge O O O Ge O O La O La O", "tags": "1010001111111110011110001100010101011111001110111010111000000010011100001121121121221222111112221212112112221122111122222121122111112122222122211111111111111111111111", "positions_angstrom": [[4.805, 7.679, 11.843], [4.009, 0.845, 6.076], [0.214, 10.144, 11.732], [4.506, 9.771, 6.191], [3.148, 3.468, 6.544], [2.521, 4.906, 7.14], [3.38, 4.989, 10.094], [9.136, 2.924, 9.61], [5.13, 10.252, 12.601], [1.625, 7.713, 12.739], [1.177, 1.753, 12.852], [9.388, 7.21, 12.391], [3.059, 3.421, 10.327], [4.715, 5.101, 16.306], [7.792, 3.883, 14.108], [4.399, 2.02, 8.436], [7.486, 9.611, 6.383], [4.143, 2.274, 10.002], [6.745, 3.153, 13.044], [3.61, 0.912, 10.652], [7.43, 8.996, 12.236], [7.993, 0.663, 6.241], [10.472, 0.589, 6.626], [8.596, 8.468, 5.968], [6.408, 10.073, 11.619], [7.152, 6.654, 11.095], [9.773, 7.464, 6.524], [3.448, 8.718, 5.48], [9.188, 4.302, 8.654], [3.756, 0.528, 12.204], [3.411, 1.947, 7.139], [9.741, 5.983, 13.361], [0.634, 7.739, 5.635], [10.451, 1.284, 11.942], [2.069, 1.305, 7.797], [2.691, 9.788, 12.242], [3.245, 5.785, 13.496], [8.214, 7.805, 11.464], [2.012, 6.1, 12.521], [7.936, 3.312, 10.611], [2.666, 6.396, 6.432], [0.243, 10.16, 9.021], [8.939, 8.487, 10.197], [4.866, 5.382, 10.575], [0.678, 5.328, 13.02], [9.349, 5.873, 6.451], [5.899, 9.81, 10.117], [1.365, 9.002, 11.721], [1.115, 8.211, 10.328], [8.902, 1.745, 8.52], [5.434, 2.742, 10.832], [9.834, 4.478, 7.165], [2.272, 5.788, 10.958], [6.866, 2.543, 11.511], [10.27, 2.246, 10.611], [1.863, 9.152, 7.32], [10.144, 7.732, 8.101], [6.03, 9.548, 5.61], [9.42, 3.087, 6.36], [0.948, 4.583, 7.314], [9.185, 1.55, 6.919], [3.348, 5.159, 8.497], [5.559, 6.856, 10.707], [7.209, 9.273, 7.945], [2.166, 7.961, 6.206], [6.12, 5.517, 18.493], [10.332, 8.644, 9.41], [8.711, 4.786, 13.154], [1.078, 0.036, 7.682], [4.611, 9.432, 7.789], [5.838, 8.989, 8.743], [5.655, 7.423, 9.132], [2.462, 3.02, 15.385], [0.288, 2.54, 18.575], [1.558, 4.276, 24.441], [4.31, 9.601, 19.53], [8.033, 0.458, 19.977], [3.997, 0.766, 24.491], [8.934, 0.753, 14.75], [3.59, 3.369, 18.071], [1.593, 2.529, 22.484], [10.227, 8.28, 17.201], [1.557, 0.776, 24.438], [6.81, 7.77, 24.442], [5.616, 1.03, 20.824], [5.435, 4.27, 22.968], [0.187, 4.272, 22.966], [8.103, 6.019, 24.066], [9.167, 1.348, 12.904], [7.308, 2.318, 20.398], [3.008, 10.151, 14.886], [2.088, 5.895, 20.385], [5.582, 4.116, 20.888], [4.0, 4.268, 24.492], [5.434, 0.768, 22.969], [9.248, 0.771, 24.494], [3.294, 6.198, 18.765], [1.595, 9.52, 22.484], [6.506, 8.9, 18.405], [9.251, 4.27, 24.491], [6.964, 0.329, 14.757], [8.417, 6.697, 19.879], [9.566, 2.523, 22.676], [6.294, 2.719, 18.753], [1.604, 7.82, 15.55], [8.101, 9.518, 24.067], [9.571, 9.524, 22.678], [4.318, 2.518, 22.678], [6.358, 9.631, 20.242], [2.972, 1.359, 20.056], [6.845, 6.021, 22.482], [9.569, 6.021, 22.672], [0.669, 6.37, 19.06], [6.663, 4.268, 17.074], [5.827, 7.735, 20.883], [1.311, 2.533, 20.282], [8.1, 2.52, 24.068], [4.32, 9.517, 22.676], [6.846, 9.515, 22.485], [6.81, 4.272, 24.438], [1.559, 7.769, 24.435], [2.025, 1.279, 14.589], [1.596, 6.017, 22.479], [9.484, 5.195, 19.313], [1.824, 5.437, 16.818], [4.32, 6.018, 22.675], [0.184, 0.774, 22.968], [5.918, 2.612, 16.074], [1.555, 9.385, 18.672], [8.173, 4.116, 20.404], [2.385, 9.779, 20.378], [4.381, 2.796, 19.761], [9.251, 7.769, 24.488], [2.883, 3.983, 20.497], [0.187, 7.77, 22.963], [5.438, 7.768, 22.968], [2.851, 6.018, 24.064], [2.85, 2.52, 24.067], [4.0, 7.768, 24.492], [6.65, 5.931, 20.298], [2.851, 9.517, 24.066], [6.843, 2.519, 22.486], [6.807, 0.769, 24.438], [1.779, 7.568, 17.565], [6.47, 0.975, 16.3], [4.422, 3.829, 14.297], [9.902, 0.128, 18.266], [2.376, 7.824, 20.771], [0.37, 4.396, 20.794], [4.846, 9.204, 17.85], [3.75, 8.185, 17.011], [7.162, 0.979, 11.502], [0.558, 0.674, 20.773], [8.711, 4.543, 17.573], [8.707, 2.916, 15.028], [3.412, 4.991, 17.444], [8.15, 0.866, 16.952], [9.721, 6.494, 14.912], [5.064, 0.237, 17.036], [10.358, 8.064, 15.456], [3.689, 1.754, 13.244], [0.27, 1.239, 15.763], [0.265, 3.601, 16.33], [6.894, 4.815, 15.07], [3.793, 8.258, 14.085], [9.694, 9.397, 14.615]]}, "run_times": ["melt and quench of 2 cells with the learned potential PET-MAD, 64 runs (166 atoms): 2,904 to 7,029 s each on 4 vCPUs (AMD EPYC, Intel Xeon).", "r²SCAN relaxation, 128 runs (166 atoms): 100 to 1,535 s each on 16 vCPUs (AMD EPYC, Intel Xeon).", "HSE06 single point, 4 runs (166 atoms): 404 to 807 s each on 16 vCPUs (AMD EPYC, Intel Xeon)."]}